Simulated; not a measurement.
{"formula": "Ca5P8", "space_group": "C2/m", "property": "point defect", "of": {"defect": "O on P's site", "site": ["P", "4i", 0.2784, 0, 0.7422]}, "method": {"name": "DD-RSH-CAM supercell at one k-point, with the atoms held where r²SCAN left them after a search in PBEsol, and corrected for its size", "program": "VASP 6.6.1, with our DFT code for the band gap and the permittivities, and pydefect 0.10.1 for the correction", "known_error": "Seventeen donors' levels were 0.19 eV from measured ones on average, but the six deeper than 0.1 eV were 0.4 off and the worst 1.7."}, "notes": ["Only the nearest neighbours are listed, so longer bonds may be left out.", "The remaining notes are on the crystal's structure and ground state.", "The gap in r²SCAN is typically 20 to 30% too narrow, by our tests."], "caution": "Some of these results are doubtful; see the notes after them.", "structure": {"cell": {"a": 6.911, "b": 11.901, "c": 7.487, "beta": 108.2}, "sites": [["Ca", "2a", 0, 0, 0], ["Ca", "4g", 0, 0.325, 0], ["Ca", "4h", 0, 0.1654, 0.5], ["P", "4i", 0.2784, 0, 0.7422], ["P", "4i", 0.4475, 0, 0.3366], ["P", "8j", 0.2315, 0.3476, 0.7401]], "relaxed_in": "r²SCAN", "starting_structure": "a calculated one from the Materials Project"}, "values": {"host_band_gap_eV": 1.98, "stable_charges": [1, -1], "transition_levels": [{"charges": "+1/-1", "above_valence_band_eV": 1.53, "below_conduction_band_eV": 0.45}]}, "ground_state": {"method": "r²SCAN", "program": "our DFT code", "energy_above_hull_meV_per_atom": 0, "magnetic_order": "none"}, "notes_on_the_results": {"notes": ["Charges from +1 to −1 were calculated, in a supercell of 52 atoms whose images lie 10.9 Å apart. There, at one mean-value k-point, away from Γ, VASP relaxed ten defect structures with PBEsol, and then, with r²SCAN, the best at each charge that the defect held. A relaxation stops, often at its first step in the second functional, once it is predicted to gain under 4 meV more in the first or 8 meV in the second, and that gain is counted. One that runs out of steps may have up to 50 meV left. The size correction (after Kumagai and Oba) uses a static permittivity of 13.9 to 18.7 by axis. Of three sites it is on the one that is lowest at a charge of +1, by 0.10 and 5.09 eV in PBEsol. Its other charges were started only there, and on another site its levels may differ.", "VASP then ran DD-RSH-CAM on three of the defect's structures and on the perfect cell, with the atoms held. Those are the states that were stable in r²SCAN or might become so, and the hybrid hasn't tested any other charge. The valence-band top is the perfect cell's highest level, moved by r²SCAN's step from its k-point to the true top, and the gap of 2.0 eV is DD-RSH-CAM's by our DFT code. DD-RSH-CAM's share of exact exchange falls from 100% at short range to 12% at long range, which is the inverse of the crystal's electronic permittivity, and is half way between at 0.4 Å.", "As the Fermi level rises through the gap, the defect's charge goes from +1 to −1. (+1/−1) lies 1.53 eV above the valence-band top and 0.45 eV below the conduction-band bottom. It takes more than one electron at once (negative U), and there the charge 0 lies 0.42 eV higher by a hydrogen-like estimate.", "Counting from the valence-band top, the study from r²SCAN's energies, in HSE06's gap of 1.9 eV, has (+1/−1) at 1.32 eV. That puts (+1/−1) 0.56 eV below HSE06's conduction-band bottom.", "At a charge of +1, it has 1 P at 1.60 Å, where P had 1 P at 2.15 Å, and lies 0.7 Å off the site. At a charge of −1, it has 4 Ca at 2.24 to 2.38 Å, where P had 1 P at 2.15 Å (of which 1 P is now 3.23 Å away), and lies 1.0 Å off the site, and one Ca atom has moved 0.9 Å towards the defect's site.", "At a charge of +1, DD-RSH-CAM leaves a force of 1.1 eV/Å, net of any in the perfect cell, on an atom, so that state might gain up to some tenths of an eV by relaxing."]}, "run_times": {"this_property": ["Our DFT code, r²SCAN DFPT permittivity and Born charges with their ground state (13 atoms, 84 k-points, further k-points of its own for the field's response): 34 s on 16 vCPUs (Intel Xeon).", "Our DFT code, RPA@r²SCAN dielectric matrix at one q-point with its ground state (13 atoms, 3 k-points, 1,220 empty bands, 150 eV screening cutoff): 42 s on 16 vCPUs (Intel Xeon).", "Our DFT code, DD-RSH-CAM single point (13 atoms, 63 k-points): 2.7 min on 16 vCPUs (Intel Xeon).", "Our DFT code, DD-RSH-CAM's screened stand-in single point with band energies (13 atoms, 63 k-points, bands at 5 k-points): 3.2 min on 16 vCPUs (AMD EPYC).", "Our DFT code, r²SCAN single point (13 atoms, 32 k-points): 10 s on 4 vCPUs (AMD EPYC).", "Our DFT code, HSE06 single point with band energies (13 atoms, 63 k-points, bands at 5 k-points): 3.4 min on 16 vCPUs (AMD EPYC).", "Our DFT code, r²SCAN single point with band energies (13 atoms, 63 k-points, bands at 4 k-points): 10 s on 4 vCPUs (AMD EPYC).", "Our DFT code, r²SCAN DFPT Γ-point phonons, permittivity and Born charges with their ground state (13 atoms, 84 k-points, further k-points of its own for the field's response): 61 s on 16 vCPUs (AMD EPYC).", "pydefect, finite-size charge corrections, 11 runs: 2 to 3 s each on 4 vCPUs (AMD EPYC), summing to 29 s.", "Its runs, timed or not, include those on the perfect crystal, and the semilocal search for the defect's structures."]}}